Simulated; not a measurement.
{"formula": "Cs3Tl2Br5Cl2", "space_group": "I4/mmm", "property": "Bader charges", "method": {"name": "r²SCAN+rVV10, with Bader's analysis of the density", "program": "our DFT code", "known_error": "In our tests on over 100 crystals, our DFT code's and VASP's mean charges of an element differed by 0.01 e in the median, and by about 0.3 e at most, in perchlorates, where our DFT code's match a calculation with all the electrons."}, "notes": ["Sites are numbered by element in the order of the structure's list, and are given only where an element's atoms differ by 0.05 e or more.", "A Bader charge is not an oxidation state: in a salt it's usually smaller, and in an alloy it also counts how the atoms share the space.", "Our own script averages the atoms' charges, and gives any maximum of the density on a bond between two like atoms of a non-metal or metalloid to those atoms.", "Electrons between the atoms, as in an electride, count as an atom's unless the density has a maximum there.", "The values leave out spin–orbit coupling."], "caution": "The crystal's structure or ground state is in some doubt; see the notes after the results.", "structure": {"cell": {"a": 5.671, "c": 28.854}, "sites": [["Cs", "2a", 0, 0, 0], ["Cs", "4e", 0, 0, 0.1843], ["Tl", "4e", 0, 0, 0.397], ["Br", "2b", 0, 0, 0.5], ["Br", "8g", 0, 0.5, 0.0987], ["Cl", "4e", 0, 0, 0.3009]], "relaxed_in": "r²SCAN+rVV10", "starting_structure": "a calculated one from the Alexandria database"}, "values": {"mean_charges_e": {"Cs": 0.88, "Tl": 0.91, "Br": -0.59, "Cl": -0.75}, "charges_of_unlike_sites_e": {"Br1": -0.64, "Br2": -0.57}, "mean_basin_volumes_Å3": {"Cs": 41.6, "Tl": 22.4, "Br": 38.7, "Cl": 40.4}}, "ground_state": {"method": "r²SCAN+rVV10", "program": "our DFT code", "energy_above_hull_meV_per_atom": 50, "magnetic_order": "none"}, "notes_on_the_results": {"notes": ["The basins leave out 4% of the cell, where the density is under 0.001 electrons per bohr³.", "The remaining notes are on the crystal's structure and ground state.", "In our runs, under 1% of the halogen-rich crystals that began from a measured structure were metals without moments. So the real crystal may distort, split its valences or take moments, and have a gap, though HSE06 seldom opened one in such a metal's own structure."]}, "run_times": {"this_property": ["Our DFT code, r²SCAN+rVV10 single point with Bader charges (12 atoms, 243 k-points): 12 s on 16 vCPUs (Intel Xeon)."]}}